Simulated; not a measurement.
{"formula": "BiAs2S4", "space_group": "P1", "property": "electronic permittivity and Born charges", "method": {"name": "HSE06 perturbation theory, with the ions held, on the structure from r²SCAN+rVV10", "program": "dft", "known_error": "In our tests of HSE06 on 19 crystals without moments, the electronic permittivity was typically 2% from the measured one, and at worst 35% too low."}, "notes": ["Those differ slightly, which adds to the error of any difference between the runs, and can by itself fail a check.", "The indices and the reflectance, at normal incidence, hold well below the gap and above the vibrations, and the polarisability is by Clausius and Mossotti's relation. A single permittivity is a mean over directions, and the single index and the reflectance follow from the mean electronic permittivity. The principal indices are listed lowest first, and the birefringence is their spread.", "Tensors have x along a and y in the plane of a and b, and a Born tensor is that of the atom at its site's listed position, with a row for each direction of the field. An element's sites are numbered in the structure's order.", "The structure's stability wasn't tested in HSE06.", "The values leave out spin–orbit coupling.", "The remaining notes are on the crystal's structure and ground state.", "Without spin–orbit coupling, the gap in r²SCAN+rVV10 of a compound of Pb, Bi or Po can be far wider than the real one, as it is in PbTe and Bi₂Te₃.", "With spin–orbit coupling a gap in r²SCAN+rVV10 is usually too narrow, so it needn't be nearer the real one than the gap without."], "caution": "Some of these results are doubtful; see the notes after them.", "structure": {"cell": {"a": 7.033, "b": 7.358, "c": 7.817, "alpha": 98.87, "beta": 109.88, "gamma": 108.39}, "sites": [["Bi", "1a", 0, 0, 0], ["Bi", "1a", 0.2053, 0.4585, 0.7309], ["As", "1a", 0.1472, 0.7736, 0.4078], ["As", "1a", 0.626, 0.3143, 0.3332], ["As", "1a", 0.6443, 0.2437, 0.8476], ["As", "1a", 0.6498, 0.6596, 0.4596], ["S", "1a", 0.2532, 0.7986, 0.1764], ["S", "1a", 0.3595, 0.2219, 0.5792], ["S", "1a", 0.3915, 0.2979, 0.0425], ["S", "1a", 0.5547, 0.9369, 0.8821], ["S", "1a", 0.8205, 0.8031, 0.2839], ["S", "1a", 0.863, 0.1572, 0.693], ["S", "1a", 0.9212, 0.6924, 0.7318], ["S", "1a", 0.9773, 0.4051, 0.3378]], "relaxed_in": "r²SCAN+rVV10", "starting_structure": "a calculated one from the Alexandria database"}, "values": {"electronic_permittivity": 8.88, "refractive_index": 2.98, "principal_refractive_indices": [2.784, 2.986, 3.157], "birefringence": 0.373, "reflectance_below_the_gap": 0.247, "electronic_polarisability_Å3_per_formula_unit": 29.8, "electronic_permittivity_tensor": [[9.06, -0.12, 0.39], [-0.12, 8.56, -0.99], [0.39, -0.99, 9.01]], "born_charges_e": [{"site": "Bi1", "mean": 4.7, "tensor": [[5.02, -0.07, 1.07], [-0.66, 4.59, -1.15], [1.41, -0.3, 4.49]]}, {"site": "Bi2", "mean": 4.84, "tensor": [[5.18, -1.04, 0.84], [-1.43, 4.85, -0.82], [0.31, -1.57, 4.49]]}, {"site": "As1", "mean": 2.63, "tensor": [[2.05, 0.72, -0.09], [1.25, 3.69, -0.04], [-1.24, -0.24, 2.13]]}, {"site": "As2", "mean": 2.0, "tensor": [[2.41, 0.83, 0.3], [0.67, 0.87, 0.26], [1.09, 0.05, 2.73]]}, {"site": "As3", "mean": 2.86, "tensor": [[4.62, -1.59, -0.74], [-0.43, 1.69, -1.52], [-0.85, -0.68, 2.26]]}, {"site": "As4", "mean": 1.46, "tensor": [[1.08, 0.2, -0.2], [0.49, 1.35, -0.52], [0.19, -0.67, 1.94]]}, {"site": "S1", "mean": -2.34, "tensor": [[-1.83, 0.43, 0.38], [0.29, -2.17, 1.46], [0.09, 1.26, -3.04]]}, {"site": "S2", "mean": -2.42, "tensor": [[-3.01, 1.03, -0.06], [1.08, -1.99, 0.37], [0.12, -0.11, -2.26]]}, {"site": "S3", "mean": -2.94, "tensor": [[-3.13, -0.61, -0.55], [-0.42, -1.51, 0.48], [-0.95, 0.83, -4.16]]}, {"site": "S4", "mean": -2.29, "tensor": [[-2.88, 0.22, -0.4], [-0.13, -2.89, 0.24], [-0.47, 0.34, -1.11]]}, {"site": "S5", "mean": -1.45, "tensor": [[-1.95, -0.4, 0.07], [-1.07, -1.25, 0.36], [0.68, 0.47, -1.17]]}, {"site": "S6", "mean": -2.58, "tensor": [[-3.44, 0.19, 0.02], [-0.53, -2.48, 1.25], [0.28, 0.98, -1.8]]}, {"site": "S7", "mean": -2.01, "tensor": [[-1.78, 0.95, 0.21], [1.19, -2.13, -0.45], [-0.07, -0.49, -2.13]]}, {"site": "S8", "mean": -2.45, "tensor": [[-2.35, -0.84, -0.86], [-0.31, -2.62, 0.07], [-0.6, 0.12, -2.38]]}]}, "ground_state": {"method": "r²SCAN+rVV10", "program": "dft", "energy_above_hull_meV_per_atom": 90, "magnetic_order": "none"}, "notes_on_the_results": {"notes": ["The field's first k-mesh was too coarse, so HSE06's response is from a finer one.", "Where the gap without exact exchange is narrow or closed, as it is here, HSE06's electronic permittivity can be far off. In our test on PbS, as HSE06 relaxed it, it was 24% too low."]}, "run_times": {"this_property": ["HSE06 single point (14 atoms, 18 k-points): 23 s on 16 vCPUs (AMD EPYC).", "HSE06 DFPT permittivity and Born charges with their ground state (14 atoms, 18 k-points): 13 min on 32 vCPUs (AMD EPYC).", "r²SCAN DFPT permittivity and Born charges with their ground state (14 atoms, 18 k-points): 63 s on 16 vCPUs (AMD EPYC).", "r²SCAN DFPT permittivity and Born charges with their ground state (14 atoms, 48 k-points, further k-points of its own for the field's response): 74 s on 16 vCPUs (AMD EPYC).", "HSE06 DFPT permittivity and Born charges with their ground state (14 atoms, 4×4×4 k-mesh, further k-points of its own for the field's response): 4.2 min on 32 vCPUs (AMD EPYC).", "Together these used 9.7 vCPU-hours."]}}